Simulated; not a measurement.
{"formula": "InAlF6", "space_group": "P-31c", "property": "refractive index and optical absorption", "method": {"name": "r²SCAN by independent particles, moved to HSE06's gap, without excitons, local fields, phonons or spin–orbit coupling", "program": "dft", "known_error": "In our tests on 54 crystals with direct gaps over 1.2 eV, it missed the refractive index measured below the gap by 3% on average, while Abbe numbers were about a quarter too high, and absorption near the edge was often only half the measured."}, "notes": ["The onsets rest on HSE06's gap, which is too narrow in such halides, and leave out excitons, which lower a real edge and so take back part of that error. In our tests on five, that gap lay from 1.5 eV under the measured edge of absorption to 0.3 above it.", "The remaining notes are on the crystal's structure and ground state.", "The gap of a halide in r²SCAN is typically 25 to 35% too narrow, by our tests."], "caution": "The crystal's structure or ground state is in some doubt; see the notes after the results.", "values": {"refractive_index_at_long_wavelengths": 1.44, "electronic_permittivity": 2.08, "refractive_index_at_589_nm": 1.45, "birefringence_at_long_wavelengths": 0.005, "birefringence_at_589_nm": 0.005, "abbe_number": 100, "onset_of_direct_absorption_at_1_per_μm_eV": 7.87, "onset_above_band_gap_eV": 0.3, "onset_of_direct_absorption_at_10_per_μm_eV": 8.23, "direct_absorption_at_589_nm_per_μm": 0, "efficiency_of_an_ideal_solar_cell_0.5_μm_thick_by_direct_absorption_percent": 0.0}, "structure": {"cell": {"a": 4.924, "c": 9.149}, "sites": [["In", "2c", "1/3", "2/3", 0.25], ["Al", "2b", 0, 0, 0], ["F", "12i", 0.0169, 0.3074, 0.1147]], "relaxed_in": "r²SCAN", "starting_structure": "a calculated one from the Alexandria database"}, "ground_state": {"method": "r²SCAN", "program": "dft", "energy_above_hull_meV_per_atom": 10, "magnetic_order": "none"}, "notes_on_the_results": {"notes": ["Every transition is moved up by 1.49 eV, which makes the least direct gap 7.71 eV, as in HSE06. The band gap in HSE06 is 7.57 eV, and without phonons nothing is absorbed between the two.", "The transition across r²SCAN's least direct gap, at Γ, is forbidden or nearly so: its Kane energy 2|p|²/m is under 0.01 eV. The first transition at that point whose mean Kane energy is 1 eV or more lies 0.19 eV higher.", "The polarisations' onsets lie close together: their spread, from where one reaches 1 per μm to where all do, is 0.04 eV.", "Up to 15 eV, the mean ε₂, smoothed by 0.1 eV, has peaks of 1.1 at 9.5 eV and 1.4 at 13.2 eV.", "The remaining notes are on the crystal's structure and ground state.", "Another structure of this formula, one from Alexandria in space group R-3, lies 10 meV per atom below the crystal."]}, "run_times": {"this_property": ["HSE06 single point with band energies (16 atoms, 32 k-points, bands at 1 k-point): 11 s on 16 vCPUs (AMD EPYC).", "r²SCAN single point with independent-particle optics (16 atoms, 108 k-points, 105 bands, k·p interpolation between the k-points): 53 s on 4 vCPUs (AMD EPYC).", "r²SCAN single point with independent-particle optics (16 atoms, 108 k-points, 1 k-point for the optics, 31 empty bands): 9 s on 4 vCPUs (AMD EPYC).", "Together these used 7.1 vCPU-minutes."]}}